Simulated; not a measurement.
{"step": "SiCl2I* → SiClI* + Cl*", "face": "TaSi₂(10-12)", "about": "Part of a network of reactions for the thermal atomic layer deposition of TaSi2 on itself. The slab was cut from the crystal at rev-vdW-DF2's lattice (a = 4.800, c = 6.586 Å), and is 7.6 Å thick, with its lowest 52% of atoms held and Si outermost. In rev-vdW-DF2 it had the lowest surface energy of 24 endings of 6 low-index faces that aren't polar, each in its smallest cell, at chemical potentials midway between those of the film's equilibria with its two neighbouring solids. In rev-vdW-DF2's tests of this slab with Cl, CO and an adatom, a finer k-mesh than the energies' moved an energy of adsorption by up to 0.009 eV (0.6%), a wider cell (where the site was the same) by 0.01 eV (0.7%), and more held layers by 0.06 eV (3.8%), where the percentages are of those energies' mean size.", "method": "Plane-wave PAW DFT in our DFT code. rev-vdW-DF2 made the structures and vibrations, from starts that learned potentials proposed, and r²SCAN+rVV10, optB88-vdW and RPBE are single points on those structures. optB88-vdW is close kin to rev-vdW-DF2, so their agreement shows little, and RPBE has no dispersion, so it binds large fragments too weakly. A star marks what is adsorbed. Each fragment is alone in its cell on a clean face, where a film that grows is crowded and rough. Energies are electronic, with no zero-point energy unless they say so. The slab is Ta27Si60, with its lowest 45 atoms held, in a cell of 1.53 nm² by 25 Å, with a dipole correction. Its k-mesh is 2×2 shifted for structures and 3×3 shifted for energies, which are extrapolated from a Gaussian smearing of 0.2 eV. Each energy had a search for lower electronic states. rev-vdW-DF2's also tested for a magnet, and the other methods have spin only where it found one. Wavenumbers are with the slab held still, so by the reduced mass the stretch of a bond to one of its atoms is too low, by up to about half where that atom is much the lighter. Reactants and products are each at their lowest found, and apart, from runs that aren't among those timed here. Atoms count as bonded within 1.22 times the sum of their covalent radii plus 0.1 Å, and hollows of different stacking aren't told apart.", "search": "The learned potential PET-MAD began 18 scans and 40 guesses with the bonds half made, and refined the lowest, which it also tried at 24 other places. Another learned potential climbed from 32 copies of the lowest tops. DFT tried 4 of the lowest paths, and a lower one may exist. Moves between sites and conformers are taken to be faster than the step. One calculator jumped between all these structures, which is the likely cause of any warning on its trajectory's energy.", "known_errors": ["Against 15 barriers of small molecules on Ru, Rh, Ir and NiAl, derived from measurements (three are those of functionals that match molecular beams, one of them RPBE), the mean absolute error was 0.41 eV (46% of the mean size) in rev-vdW-DF2, 0.50 (55%) in r²SCAN+rVV10, 0.35 (39%) in optB88-vdW and 0.16 (18%) in RPBE. On average rev-vdW-DF2 put the 7 from the gas 0.56 eV (77%) too low, the 5 splittings on the surface 0.29 eV (31%) too low and the 3 recombinations 0.28 eV (22%) too high. In rev-vdW-DF2, 29 differences between them of over 0.2 eV (0.87 on average) were 58% off, and 86% had the right sign. So rev-vdW-DF2 missed our pass mark (0.2 eV and 25%, with differences under 50% off and 85% right in sign). RPBE met it. Trends between faces are barely tested. No measured case had a halogen, a precursor or a large ligand, or was on Mo or a silicide.", "A random 162 steps were searched again on PET-MAD alone, about three times as hard and from another seed. In rev-vdW-DF2 its top was over 0.1 eV lower (about 14% of a typical barrier) in 24, and that much higher in 11. Only 10 of the lower ones were converged saddles that lead to the products, and those were at most 0.5 eV lower.", "As a test of the program alone, VASP made r²SCAN+rVV10 single points on the same structures for 1099 steps of smaller fragments without spin. Its barriers differed from our DFT code's by a mean 0.004 eV (0.6% of their mean size), and by at most 0.03."], "outcome": "The top is a saddle that was converged on DFT's forces, with a negative curvature along its mode. DFT relaxations from its two sides gave the structures before and after it. Those could stop at 0.05 eV/Å, so either may be a shelf and no true minimum.", "top_above_the_reactants_eV": {"rev-vdW-DF2": 0.27, "r²SCAN+rVV10": 0.25, "optB88-vdW": 0.26, "RPBE": 0.16, "range": "0.11 eV, 47% of their mean size (0.02 eV without RPBE)"}, "reaction_energy_eV": {"rev-vdW-DF2": -0.14, "r²SCAN+rVV10": -0.25, "optB88-vdW": -0.07, "RPBE": -0.05, "range": "0.20 eV, 157% of their mean size (0.18 eV without RPBE)", "signs": "agree"}, "rates": {"about": "By transition-state theory, at kT/h over the highest in free energy of the top and the two sides, with no tunnelling, diffusion or count of equivalent paths. Where two fragments meet, a constant is per site, and is to be multiplied by both coverages. The adsorbate's atoms vibrate harmonically on a rigid slab, with imaginary modes and those under 50 cm⁻¹ raised to that, which understates the entropy of what is loosely bound.", "°C": [200, 300, 400], "forward": {"rev-vdW-DF2_zero_point_change_to_the_top_eV": -0.01, "rev-vdW-DF2_prefactor_over_the_top_at_300_°C_per_s": "2.5e+12", "log10_rate_constant_per_s": {"rev-vdW-DF2": [9.6, 10.1, 10.4], "r²SCAN+rVV10": [9.9, 10.3, 10.6], "optB88-vdW": [9.7, 10.2, 10.5], "RPBE": [10.8, 11.1, 11.3], "range": [1.2, 1.0, 0.9], "range_without_RPBE": [0.3, 0.2, 0.2]}}, "backward": {"rev-vdW-DF2_zero_point_change_to_the_top_eV": -0.01, "rev-vdW-DF2_prefactor_over_the_top_at_300_°C_per_s": "3.5e+12", "log10_rate_constant_per_s": {"rev-vdW-DF2": [8.2, 9.0, 9.5], "r²SCAN+rVV10": [7.3, 8.2, 8.9], "optB88-vdW": [9.1, 9.7, 10.1], "RPBE": [10.4, 10.8, 11.0], "range": [3.1, 2.6, 2.1], "range_without_RPBE": [1.8, 1.5, 1.2]}}}, "in_rev-vdW-DF2": {"apart": {"SiCl2I*": "Si to 1 Ta; I to 1 Si and 1 Ta", "Cl*": "Cl to 1 Si and 1 Ta", "SiClI*": "Si to 1 Si and 1 Ta; I to 1 Ta"}, "along_the_path": {"before": {"eV_against_the_top_on_the_structures_mesh": -0.01, "parting_Si2–Cl3_Å": 2.3, "bonded": "Si to 1 Si and 1 Ta; Cl to 1 Si"}, "top": {"eV_against_the_top_on_the_structures_mesh": 0.0, "parting_Si2–Cl3_Å": 2.65, "bonded": "Si to 1 Si and 1 Ta; Cl to 1 Si"}, "after": {"eV_against_the_top_on_the_structures_mesh": -0.01, "parting_Si2–Cl3_Å": 3.1, "bonded": "Si to 1 Si and 1 Ta; Cl to 1 Si"}}, "at_the_top": {"bonds_to_the_slab_Å": {"Si2–Ta(s)": [2.54], "Si2–Si(s)": [2.89], "Cl3–Si(s)": [2.22]}, "own_bonds_Å": {"Cl1–Si2": 2.08, "Si2–Cl3": 2.65, "Si2–I4": 2.5}, "bader_charge_e": -0.7, "bader_charges_e": {"Cl1": -0.72, "Si2": 1.12, "Cl3": -0.69, "I4": -0.41}, "work_function_eV": {"clean": 4.94, "with_it": 5.07}, "d_band_centre_of_the_bonded_atoms_when_clean_eV": 0.62, "largest_move_of_a_slab_atom_Å": 0.13, "wavenumbers_cm-1": "32i 12 34 49 63 103 120 157 180 268 352 498", "structure_Å": "Cl1 0.00 0.00 3.24; Si2 1.43 0.29 1.76; Cl3 2.63 -2.03 2.18; I4 3.24 1.47 3.02; Ta(s) 1.03 0.29 -0.75; Si(s) 2.61 -1.66 -0.01"}}, "run_times": ["a search for a fragment's poses with the learned potential PET-MAD (91 atoms): 506 s on 16 vCPUs (AMD EPYC).", "a search for a step's saddles with the learned potential PET-MAD (91 atoms): 1,405 s on 16 vCPUs (AMD EPYC).", "rev-vdW-DF2 search for a saddle and its ends in our DFT code, with the learned potential PET-MAD choosing the steps, 2 runs (91 atoms): 282 to 1,123 s each on 16 vCPUs (AMD EPYC).", "rev-vdW-DF2 relaxation of a slab in our DFT code (87 atoms): 36 s on 16 vCPUs (AMD EPYC).", "rev-vdW-DF2 single point on a slab in our DFT code, with a search for lower electronic states, 3 runs (87 to 91 atoms): 24 to 488 s each on 16 vCPUs (AMD EPYC).", "r²SCAN+rVV10 single point on a slab in our DFT code, with a search for lower electronic states, 2 runs (87 to 91 atoms): 135 to 267 s each on 16 vCPUs (AMD EPYC).", "optB88-vdW single point on a slab in our DFT code, with a search for lower electronic states, 2 runs (87 to 91 atoms): 43 to 134 s each on 16 vCPUs (AMD EPYC).", "RPBE single point on a slab in our DFT code, with a search for lower electronic states, 2 runs (87 to 91 atoms): 48 to 112 s each on 16 vCPUs (AMD EPYC).", "searches for saddles and their ends with a learned potential, and not DFT (91 atoms): 17 s on one shared H100.", "rev-vdW-DF2 force constants of an adsorbate by finite differences in our DFT code (91 atoms): 582 s on 16 vCPUs (AMD EPYC)."]}